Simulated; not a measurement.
{"formula": "Sc2Ni4ZnGa3", "space_group": "P-4m2", "property": "plasma frequency and Fermi velocity", "method": {"name": "r²SCAN", "program": "The DFT code and BoltzTraP2 26.3.1", "known_error": "In our tests on 28 metals, its plasma frequencies missed the measured ones by 13% in the median and were mostly too high, most of all in the magnets Fe and FeSn, at 1.7 and 2.6 times the measured."}, "notes": ["BoltzTraP2 interpolated the bands from 355 irreducible k-points. The sums over the Fermi surface are at 300 K, without spin–orbit coupling. The plasma frequency is Drude's, unscreened. All electrons are taken to have one mean free path λ, which isn't calculated. Correlations that make electrons heavier are left out."], "values": {"plasma_frequency_eV": 4.37, "rms_fermi_velocity_1e5_m_per_s": 4.87, "resistivity_times_mean_free_path_1e-16_ohm_m2": 12.9, "lowest_plasma_frequency_eV": 3.11, "highest_plasma_frequency_eV": 4.88, "resistivity_times_mean_free_path_along_best_axis_1e-16_ohm_m2": 10.4, "resistivity_times_mean_free_path_along_worst_axis_1e-16_ohm_m2": 24.5}, "structure": {"cell": {"a": 3.682, "c": 10.831}, "sites": [["Sc", "2g", 0, 0.5, 0.2631], ["Ni", "1a", 0, 0, 0], ["Ni", "1b", 0.5, 0.5, 0], ["Ni", "2g", 0, 0.5, 0.6504], ["Zn", "1c", 0.5, 0.5, 0.5], ["Ga", "1d", 0, 0, 0.5], ["Ga", "2g", 0, 0.5, 0.8645]], "relaxed_in": "r²SCAN", "starting_structure": "a calculated one from the Alexandria database"}, "ground_state": {"method": "r²SCAN", "program": "dft", "energy_above_hull_meV_per_atom": 83, "magnetic_order": "none"}, "notes_on_the_results": {"notes": ["The plasma frequency is 4.88 eV in the ab plane and 3.11 along c, with a root mean square of 4.37. On their own k-mesh, these sums have 0.45 states per eV and atom at the Fermi level.", "The resistivity times λ is 10.4 × 10⁻¹⁶ Ω m² in the ab plane and 24.5 along c, with a harmonic mean of 12.9."]}, "run_times": {"this_property": ["r²SCAN single point with band energies (10 atoms, 288 k-points, bands at 60 k-points): 31 s on 4 vCPUs (Intel Xeon).", "r²SCAN single point with band energies, 4 runs (10 atoms, 288 k-points): from 8 s (bands at 140 k-points) to 53 s (bands at 320 k-points) on 16 vCPUs, summing to 1.8 min.", "BoltzTraP2, band interpolation and Boltzmann transport, 3 runs (10 atoms, 10 bands): from 5 s (60 irreducible k-points) to 5 s (355 irreducible k-points) on 4 vCPUs, summing to 15 s.", "Together these used 32 vCPU-minutes."]}}